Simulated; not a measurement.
{"formula": "ZnInAlTeSe3", "space_group": "P1", "property": "large polarons", "method": {"name": "r²SCAN+rVV10, by Fröhlich's model and Feynman's solution of it, from the band masses, the Born charges and the vibrations at Γ, with the response to a field in r²SCAN", "program": "dft", "known_error": "In our tests on six simple semiconductors and halides, the electrons' coupling lay within 20% of the value that follows from measurements in five (listed by Devreese, arXiv:cond-mat/0004497) and was half of it in CuCl (whose measured phonon we took from memory), and holes, edges of d or f bands and compounds of Pb, Bi or Po weren't tested."}, "notes": ["Spin–orbit coupling is left out. Where an edge is made of the levels of In or Te or Se, other than s levels, it can change that carrier's mass severalfold, and the other values change with the mass.", "Masses are in electron masses, at the polar phonons' energy from each band edge, and α is the Fröhlich coupling. The model leaves out short-range forces, which can trap a carrier whatever its α.", "The remaining notes are on the crystal's structure and ground state.", "The gap in r²SCAN+rVV10 is typically 20 to 30% too narrow, by our tests."], "structure": {"cell": {"a": 5.679, "b": 5.689, "c": 7, "alpha": 112.79, "beta": 113.14, "gamma": 90.7}, "sites": [["Zn", "1a", 0, 0, 0], ["In", "1a", 0.2275, 0.7398, 0.4872], ["Al", "1a", 0.4854, 0.516, 0.0021], ["Te", "1a", 0.6385, 0.1592, 0.73], ["Se", "1a", 0.1011, 0.6071, 0.7556], ["Se", "1a", 0.3877, 0.3604, 0.2429], ["Se", "1a", 0.8361, 0.891, 0.2421]], "relaxed_in": "r²SCAN+rVV10", "starting_structure": "a calculated one from the Open Quantum Materials Database"}, "values": {"electron_frohlich_coupling": 0.424, "electron_polaron_binding_meV": 12, "electron_polaron_mass_m_e": 0.2, "hole_frohlich_coupling": 0.752, "hole_polaron_binding_meV": 21, "hole_polaron_mass_m_e": 0.47, "mean_longitudinal_polar_phonon_meV": 28}, "ground_state": {"method": "r²SCAN+rVV10", "program": "dft", "energy_above_hull_meV_per_atom": 33, "magnetic_order": "none"}, "notes_on_the_results": {"notes": ["ε∞ is 6.83 and ε₀ is 9.80, and 1/ε∞ − 1/ε₀, as a mean over directions, is 0.0443. The longitudinal polar modes that screen most lie between 14 and 45 meV. One mean stands for them only roughly.", "Electrons, at Γ: the conductivity mass is 0.19, and α uses ⟨√m⟩² = 0.18. Summed over the polar modes, α is 0.42, and with a mean phonon of 28 meV the length √(ħ/2mω) is 27.2 Å. The polaron is bound by 12.1 meV, and its mass is 0.20.", "Holes, at Γ: the conductivity mass is 0.39, and α uses ⟨√m⟩² = 0.56. Summed over the polar modes, α is 0.75, and with a mean phonon of 28 meV the length √(ħ/2mω) is 15.6 Å. The polaron is bound by 21.5 meV, and its mass is 0.47. With the band's anisotropy, the coupling adds to the polaron's mass, to first order, as α = 1.16 would in a round band. By direction and band, the masses run from about 0.12 to 3.7 or more, so one mass stands for them only roughly.", "Each band within 0.12 eV of an edge is calculated out to 0.4 Å⁻¹ from it, and interpolated smoothly between the calculated directions. The conductivity mass is from the carriers' mean squared speed in those bands, by Boltzmann's weights. Their kT is set to two fifths of the phonons' energy, so that a parabolic band's current would be carried at that energy.", "For the coupling and the range of masses, a band is taken as a parabola in each direction, which understates α and the polaron's mass where it flattens further out. Where it doesn't reach the phonons' energy, the parabola is fitted where it comes nearest to that, and is rough. In the coupling, a split-off band counts by its Boltzmann factor at 300 K, or is left out if it's over 0.04 eV away and flat in some direction. A polaron's mass is the conductivity mass times the factor that Feynman's whole solution gives for the ellipsoid that best fits its band."]}, "run_times": {"this_property": ["r²SCAN+rVV10 finite-difference Γ-point phonons with their ground state (7 atoms, 96 k-points): 3.0 min on 16 vCPUs (Intel Xeon).", "r²SCAN DFPT permittivity and Born charges with their ground state (7 atoms, 96 k-points, 294-point k-mesh for the density and further k-points of its own for the field's response): 2.1 min on 16 vCPUs (AMD EPYC).", "r²SCAN+rVV10 single point with band energies (7 atoms, 4×4×4 k-mesh, bands at 189 k-points): 13 s on 16 vCPUs (AMD EPYC).", "r²SCAN+rVV10 single point with band energies, 3 runs (7 atoms, 4×4×4 k-mesh): from 10 s (bands at 15 k-points) to 12 s (bands at 30 k-points) on 4 vCPUs (Intel Xeon), summing to 32 s.", "r²SCAN+rVV10 single point with band energies, 5 runs (7 atoms, 4×4×4 k-mesh): from 17 s to 45 s (both of those: bands at 15 k-points) on 4 vCPUs (Intel Xeon), summing to 2.3 min.", "Together these used 95 vCPU-minutes."]}}